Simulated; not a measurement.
{"formula": "Mg2PdAl3", "space_group": "P6_3/mmc", "property": "electric field gradients and quadrupole couplings", "method": {"name": "r²SCAN", "program": "our DFT code", "known_error": "In our tests on 74 crystals, 83 quadrupole couplings of various elements lay typically 10% from the measured ones, and within 25% four times in five, though small ones can be far off."}, "notes": ["The gradients are for atoms at rest. Vzz is the tensor's principal value of largest size. A coupling is the size of eQVzz/h, for the isotope's tabulated quadrupole moment Q (Stone, IAEA, INDC(NDS)-0833, 2021).", "The gradient at Pd is what is left of large parts that cancel. In our repeats of gradients over 0.3 × 10²¹ V/m² that passed our other checks, our DFT code's and VASP's sizes differed by over a quarter at 3 of 36 sites of Pd and 12 of 55 of Pt."], "caution": "Some of these results are doubtful; see the notes after them.", "values": {"sites": {"Mg": {"Vzz_1e21_V_per_m2": 0.16, "asymmetry": 0.0, "isotope": "25Mg", "quadrupole_coupling_size_MHz": 0.757, "highest_NQR_line_MHz": 0.227}, "Pd": {"Vzz_1e21_V_per_m2": -4.51, "asymmetry": 0.0, "isotope": "105Pd", "quadrupole_coupling_size_MHz": 71.9, "highest_NQR_line_MHz": 21.6}, "Al": {"Vzz_1e21_V_per_m2": 1.2, "asymmetry": 0.12, "Vzz_axis": "at right angles to c", "isotope": "27Al", "quadrupole_coupling_size_MHz": 4.24, "highest_NQR_line_MHz": 1.27}}}, "structure": {"cell": {"a": 5.288, "c": 8.459}, "sites": [["Mg", "4f", "1/3", "2/3", 0.0614], ["Pd", "2a", 0, 0, 0], ["Al", "6h", 0.8326, 0.6652, 0.25]], "relaxed_in": "r²SCAN", "starting_structure": "a calculated one from the Alexandria database"}, "ground_state": {"method": "r²SCAN", "program": "our DFT code", "energy_above_hull_meV_per_atom": 0, "magnetic_order": "none"}, "notes_on_the_results": {"notes": ["Among the atoms of Al, Vzz lies along 3 different directions.", "By Löwdin's projections, Al's p orbital along the axis of Vzz holds 0.95 electrons, and the two across it 0.93 each on average. These counts move charge from anions to cations, so they compare only between sites with like neighbours, and to about 0.03 electron. In our tests an imbalance of under 0.2 electron followed the gradient poorly.", "At Mg and Pd, a coarser mesh of k-points may change the gradient by up to a quarter, or by 0.04 × 10²¹ V/m² where it is small."]}, "run_times": {"this_property": ["Our DFT code, r²SCAN single point with electric field gradients (12 atoms, 1,152 k-points): 7 s on 16 vCPUs (AMD EPYC).", "Our DFT code, r²SCAN single point with electric field gradients (12 atoms, 600 k-points): 11 s on 4 vCPUs (AMD EPYC).", "Our DFT code, r²SCAN single point (12 atoms, 600 k-points): 14 s on 4 vCPUs (AMD EPYC).", "Together these used 3.5 vCPU-minutes."]}}